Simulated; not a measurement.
{"formula": "AgHgPO4", "space_group": "Fdd2", "property": "Bader charges", "method": {"name": "r²SCAN, with Bader's analysis of the density", "program": "our DFT code", "known_error": "In our tests on over 100 crystals, our DFT code's and VASP's mean charges of an element differed by 0.01 e in the median, and by about 0.3 e at most, in perchlorates, where our DFT code's match a calculation with all the electrons."}, "notes": ["Sites are numbered by element in the order of the structure's list, and are given only where an element's atoms differ by 0.05 e or more.", "A Bader charge is not an oxidation state: in a salt it's usually smaller, and in an alloy it also counts how the atoms share the space.", "Our own script averages the atoms' charges, and gives any maximum of the density on a bond between two like atoms of a non-metal or metalloid to those atoms.", "The values leave out spin–orbit coupling.", "The remaining notes are on the crystal's structure and ground state.", "r²SCAN puts Cu's and Ag's filled d levels too high, so such a compound's gap is typically 0.8 to 1.5 eV too narrow, and can close."], "values": {"mean_charges_e": {"Ag": 0.73, "Hg": 1.18, "P": 3.85, "O": -1.44}, "charges_of_unlike_sites_e": {"O1": -1.48, "O2": -1.4}, "mean_basin_volumes_Å3": {"Ag": 18.9, "Hg": 18.9, "P": 2.9, "O": 13.8}}, "structure": {"cell": {"a": 5.869, "b": 11.789, "c": 11.086}, "sites": [["Ag", "8a", 0, 0, 0], ["Hg", "8a", 0, 0, 0.3898], ["P", "8a", 0, 0, 0.6979], ["O", "16b", 0.088, 0.1805, 0.0271], ["O", "16b", 0.1167, 0.3298, 0.86]], "relaxed_in": "r²SCAN", "starting_structure": "a calculated one, made by putting other elements into a structure from the Materials Project or the Crystallography Open Database and relaxing it with the learned potential PET-OMat"}, "ground_state": {"method": "r²SCAN", "program": "our DFT code", "energy_above_hull_meV_per_atom": 9, "magnetic_order": "none"}, "run_times": {"this_property": ["Our DFT code, r²SCAN single point with Bader charges (14 atoms, 240 k-points): 50 s on 4 vCPUs (AMD EPYC)."]}}